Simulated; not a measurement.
{"formula": "RbTbSe2", "space_group": "R-3m", "property": "band gap", "method": {"name": "HSE06, without phonons or spin–orbit coupling", "program": "our DFT code", "known_error": "In our tests on six semiconductors with 4f electrons in the core, HSE06's gap was narrower than the measured one, mostly an edge of absorption, by 0.35 eV on average and by up to 0.6."}, "notes": ["Real 4f levels can lie within the gap, and absorb light below it.", "Coordinates of k are in the reciprocal axes of the conventional cell.", "The remaining notes are on the crystal's structure and ground state.", "Tb is calculated as trivalent, with its 4f electrons held in the core, so their moment and levels are left out. Its PAW file is pslibrary's, regenerated with an added f projector that was set by agreement with VASP."], "values": {"band_gap_eV": 2.69, "gap_type": "indirect", "valence_top_at": "Γ", "conduction_bottom_at": "zone-boundary point k = (0, 0.5, 1)", "least_direct_gap_eV": 3.5, "least_direct_gap_at": "zone-boundary point k = (0, 0.5, 1)"}, "structure": {"cell": {"a": 4.207, "c": 23.691}, "sites": [["Rb", "3a", 0, 0, 0], ["Tb", "3b", 0, 0, 0.5], ["Se", "6c", 0, 0, 0.2327]], "relaxed_in": "r²SCAN+rVV10", "starting_structure": "a measured one from the Crystallography Open Database"}, "ground_state": {"method": "r²SCAN+rVV10", "program": "our DFT code", "energy_above_hull_meV_per_atom": 0, "band_gap_eV": 2.21, "magnetic_order_without_4f_moments": "none"}, "run_times": {"this_property": ["Our DFT code, HSE06 single point with band energies (4 atoms, 100 k-points, bands at 2 k-points): 43 s on 16 vCPUs (AMD EPYC)."]}}